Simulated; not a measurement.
{"formula": "BP3N6", "space_group": "P2_1/c", "property": "band gap", "method": {"name": "HSE06, without phonons or spin–orbit coupling, but for the values that name the coupling", "program": "dft"}, "notes": ["HSE06's band edges were sought on its k-mesh, at points where the ground state's bands lie at or near their edges, and where its own levels pointed to a narrower gap. So a place that symmetry doesn't fix is usually taken from those bands, and is only rough.", "Coordinates of k are in the reciprocal axes of the conventional cell."], "values": {"band_gap_eV": 5.98, "gap_type": "indirect, but nearly direct", "valence_top_at": "zone-boundary point k = (0, 0.5, 0.5)", "conduction_bottom_at": "near k = (0, 0.33, 0)", "least_direct_gap_eV": 6.0, "least_direct_gap_at": "near k = (0.1, 0.43, −0.52)", "band_gap_with_spin_orbit_eV": 5.98}, "structure": {"cell": {"a": 5.045, "b": 4.551, "c": 17.39, "beta": 106.4}, "sites": [["B", "4e", 0.2147, 0.0911, 0.3766], ["P", "4e", 0.0441, 0.0947, 0.2058], ["P", "4e", 0.2157, 0.6133, 0.036], ["P", "4e", 0.4602, 0.0888, 0.1181], ["N", "4e", 0.0548, 0.5543, 0.7946], ["N", "4e", 0.0757, 0.0154, 0.443], ["N", "4e", 0.2255, 0.068, 0.8578], ["N", "4e", 0.2878, 0.5559, 0.5372], ["N", "4e", 0.3298, 0.0498, 0.1902], ["N", "4e", 0.4909, 0.0566, 0.5947]], "relaxed_in": "r²SCAN", "starting_structure": "a calculated one from the Open Quantum Materials Database"}, "ground_state": {"method": "r²SCAN", "program": "dft", "energy_above_hull_meV_per_atom": 11, "band_gap_eV": 5.06, "magnetic_order": "none"}, "notes_on_the_results": {"notes": ["At their nearest, the two edges' k-points lie 0.30 Å⁻¹ apart.", "Spin–orbit coupling doesn't change the gap in r²SCAN on this structure, and so is taken not to change HSE06's."], "on_the_method": {"known_error": "In our tests on crystals other than halides to which it gave 4 to 6 eV, HSE06 missed 14 measured band gaps by 0.4 eV on average, nearly always too narrow, and 28 edges of absorption by as much, either way."}}, "run_times": {"this_property": ["HSE06 single point with band energies (40 atoms, 18 k-points, bands at 8 k-points): 32 s on 16 vCPUs (AMD EPYC).", "r²SCAN+SOC single point with band energies (40 atoms, 24 k-points, with a search for the band edges over many further k-points): 24 s on 16 vCPUs (AMD EPYC).", "Together these used 15 vCPU-minutes.", "Of these, the runs added for a study of the band edges with spin–orbit coupling (methods run: r²SCAN+SOC) used 6.4 vCPU-minutes.", "A calculation may also rest on runs that weren't added for it."]}}